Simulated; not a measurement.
{"formula": "Mg3Pt4In4", "space_group": "Immm", "property": "plasma frequency and Fermi velocity", "method": {"name": "r²SCAN", "program": "The DFT code and BoltzTraP2 26.3.1", "known_error": "In our tests on 28 metals, its plasma frequencies missed the measured ones by 13% in the median and were mostly too high, most of all in the magnets Fe and FeSn, at 1.7 and 2.6 times the measured."}, "notes": ["BoltzTraP2 interpolated the bands from 1178 irreducible k-points. The sums over the Fermi surface are at 300 K, without spin–orbit coupling. The plasma frequency is Drude's, unscreened. All electrons are taken to have one mean free path λ, which isn't calculated. Correlations that make electrons heavier are left out."], "values": {"plasma_frequency_eV": 4.97, "rms_fermi_velocity_1e5_m_per_s": 6.87, "resistivity_times_mean_free_path_1e-16_ohm_m2": 15.5, "lowest_plasma_frequency_eV": 4.33, "highest_plasma_frequency_eV": 5.52, "resistivity_times_mean_free_path_along_best_axis_1e-16_ohm_m2": 13.1, "resistivity_times_mean_free_path_along_worst_axis_1e-16_ohm_m2": 19.8}, "structure": {"cell": {"a": 3.136, "b": 8.116, "c": 16.307}, "sites": [["Mg", "2a", 0, 0, 0], ["Mg", "4j", 0.5, 0, 0.4079], ["Pt", "4h", 0, 0.2183, 0.5], ["Pt", "4i", 0, 0, 0.2614], ["In", "8l", 0, 0.3041, 0.3393]], "relaxed_in": "r²SCAN", "starting_structure": "a calculated one from the Alexandria database"}, "ground_state": {"method": "r²SCAN", "program": "dft", "energy_above_hull_meV_per_atom": 96, "magnetic_order": "none"}, "notes_on_the_results": {"notes": ["The plasma frequency is 5.52 eV along c, 4.99 along a and 4.33 along b, with a root mean square of 4.97. On their own k-mesh, these sums have 0.38 states per eV and atom at the Fermi level.", "The resistivity times λ is 13.1 × 10⁻¹⁶ Ω m² along a, 14.9 along c and 19.8 along b, with a harmonic mean of 15.5."]}, "run_times": {"this_property": ["r²SCAN single point with band energies, 7 runs (11 atoms, 225 k-points): from 13 s (bands at 66 k-points) to 58 s (bands at 1,178 k-points) on 16 vCPUs (Intel Xeon), summing to 3.6 min.", "BoltzTraP2, band interpolation and Boltzmann transport, 4 runs (11 atoms): from 9 s (7 bands, 66 irreducible k-points) to 18 s (7 bands, 1,178 irreducible k-points) on 4 vCPUs (AMD EPYC), summing to 51 s.", "Together these used 61 vCPU-minutes."]}}